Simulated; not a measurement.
{"formula": "Ti3Ni4Ga", "space_group": "P4/mmm", "property": "magnetic ground state among collinear orders", "method": {"name": "r²SCAN", "program": "dft", "known_error": "On metals of V to Ni other than oxides and halides in our tests, it told rightly whether a magnet has a net moment or is an antiferromagnet in 82 of 96, made strong magnets' net moments 14% too large on average, and gave moments to 13 of 22 that have no magnetic order. Its competing phases and elements may have used any of our builds. Put on one zero, their energies agreed within 0.13 meV per atom in nine of ten, but about one magnetic run in fifty ended in another state."}, "structure": {"cell": {"a": 4.209, "c": 5.863}, "sites": [["Ti", "1a", 0, 0, 0], ["Ti", "1b", 0, 0, 0.5], ["Ti", "1c", 0.5, 0.5, 0], ["Ni", "4i", 0, 0.5, 0.2435], ["Ga", "1d", 0.5, 0.5, 0.5]], "relaxed_in": "r²SCAN", "starting_structure": "a calculated one from the Alexandria database"}, "values": {"magnetic_order": "none", "kind_of_order_is_decided_in_this_method": true, "net_moment_μB_per_formula_unit": 0.0}, "ground_state": {"method": "r²SCAN", "program": "dft", "energy_above_hull_meV_per_atom": 85}, "notes_on_the_results": {"notes": ["No lower state came from starting with parallel or opposed spins."]}}